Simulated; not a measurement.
{"formula": "BiGaO3", "space_group": "R3c", "property": "Seebeck coefficient against doping and temperature", "of": {"carriers": "electrons"}, "method": {"name": "Boltzmann equation at a constant relaxation time, on HSE06's bands with spin–orbit coupling, as our own script fitted them to its levels and r²SCAN's", "program": "The DFT code and BoltzTraP2 26.3.1", "known_error": "In our only tests with gaps over 1 eV in r²SCAN, on three oxides and TiCoSb, whose gaps reach 2.2 eV, it fell short of all 14 measured coefficients, typically by a third."}, "notes": ["BoltzTraP2 interpolated the bands from 336 k-points that symmetry leaves distinct, and misses further points near the edges by about 1 meV.", "Each mass is that of one parabolic band with as many electrons and the same conductivity or Seebeck coefficient.", "The values without an axis are for grains of all orientations side by side.", "While one sign of carrier conducts, the coefficient depends on how the relaxation time changes with energy, and not on its length. The second set of values has scattering in proportion to the density of states, which in doped crystals missed measurements by more, nearly always falling short, and sometimes had the wrong sign.", "The highest power factor is sought among the dopings of 10¹⁷ to 10²¹ per cm³ that give the coefficient the carriers' own sign, and leave the Fermi level within 0.5 eV of the gap.", "Doping only moves the Fermi level in the static crystal's bands, which is crude at 10²¹ per cm³. Phonon drag and polarons are left out, and whether the crystal can be so doped or so heated isn't calculated.", "The remaining notes are on the crystal's structure and ground state.", "With spin–orbit coupling a gap in r²SCAN is usually too narrow, so it needn't be nearer the real one than the gap without."], "caution": "The crystal's structure or ground state is in some doubt; see the notes after the results.", "structure": {"cell": {"a": 5.528, "c": 13.744}, "sites": [["Bi", "6a", 0, 0, 0], ["Ga", "6a", 0, 0, 0.2228], ["O", "18b", 0.1174, 0.3508, 0.2878]], "relaxed_in": "r²SCAN", "starting_structure": "a calculated one from the Materials Project"}, "values": {"net_doping_per_cm3": [1e+18, 1e+19, 1e+20, 1e+21], "seebeck_coefficient_microvolt_per_K": {"300 K": [-538, -342, -158, -43], "600 K": [-627, -429, -236, -81], "900 K": [-679, -481, -286, -112]}, "seebeck_coefficient_with_scattering_by_density_of_states_microvolt_per_K": {"300 K": [-490, -295, -120, -18], "600 K": [-576, -378, -187, -37], "900 K": [-623, -425, -230, -57]}, "seebeck_coefficient_by_axis_microvolt_per_K": {"a": {"300 K": [-537, -341, -158, -44], "600 K": [-628, -430, -238, -84], "900 K": [-682, -484, -288, -116]}, "c": {"300 K": [-540, -343, -157, -41], "600 K": [-625, -427, -234, -77], "900 K": [-675, -477, -281, -105]}}, "conductivity_over_relaxation_time_1e18_per_ohm_m_s": {"300 K": [0.039, 0.39, 3.8, 34], "600 K": [0.037, 0.37, 3.7, 32], "900 K": [0.035, 0.35, 3.4, 29]}, "conductivity_over_relaxation_time_by_axis_1e18_per_ohm_m_s": {"a": {"300 K": [0.037, 0.36, 3.6, 33], "600 K": [0.035, 0.35, 3.5, 31], "900 K": [0.033, 0.33, 3.3, 29]}, "c": {"300 K": [0.043, 0.43, 4.3, 37], "600 K": [0.041, 0.41, 4.1, 35], "900 K": [0.038, 0.38, 3.7, 31]}}, "fermi_level_above_the_conduction_band_bottom_eV": {"300 K": [-0.1, -0.04, 0.04, 0.24], "600 K": [-0.25, -0.13, 0.0, 0.23], "900 K": [-0.42, -0.25, -0.06, 0.2]}, "conductivity_mass_in_electron_masses": {"300 K": [0.73, 0.73, 0.73, 0.83], "600 K": [0.76, 0.76, 0.76, 0.87], "900 K": [0.81, 0.81, 0.83, 0.96]}, "seebeck_mass_in_electron_masses": {"300 K": [1.4, 1.4, 1.4, 1.4], "600 K": [1.4, 1.4, 1.4, 1.4], "900 K": [1.4, 1.4, 1.4, 1.4]}, "highest_power_factor_over_relaxation_time_1e10_W_per_m_K2_s": {"300 K": 9.7, "600 K": 25, "900 K": 41}, "doping_at_that_power_factor_per_cm3": {"300 K": 1e+20, "600 K": 4e+20, "900 K": 5e+20}, "seebeck_coefficient_at_that_power_factor_microvolt_per_K": {"300 K": -136, "600 K": -142, "900 K": -156}, "gap_of_these_bands_eV": 3.86}, "ground_state": {"method": "r²SCAN", "program": "dft", "energy_above_hull_meV_per_atom": 51, "magnetic_order": "none"}, "notes_on_the_results": {"notes": ["The bands are r²SCAN's, corrected by a fit to HSE06's own levels at 54 k-points. Near the edges the fit misses a point that is left out of it by about 3 meV, on average.", "The bands have a gap of 3.86 eV, against a gap of 3.17 eV in r²SCAN with spin–orbit coupling.", "Within 0.3 eV of their bottom, the conduction bands have minima at a point near k = (0.06, 0.46, 0.99) (6 valleys, in one spin–orbit branch) and at the zone-boundary point k = (0, 0.5, 1) (3 valleys, in one spin–orbit branch, 0.03 eV higher). Here k is in the reciprocal axes of the conventional cell. Valleys with a barrier of under 15 meV between them count as one. Where the coupling parts the spins, a valley that is named for a point may lie beside it.", "The remaining notes are on the crystal's structure and ground state.", "Another structure of this formula, a measured one (COD 4002370) in space group Pcca, lies 35 meV per atom below the crystal.", "Without spin–orbit coupling, a wide gap in r²SCAN of an oxide of Bi is typically within about 10% of the measured edge of absorption."]}, "run_times": {"this_property": ["r²SCAN+SOC single point with band energies, 4 runs (10 atoms, 4×4×4 k-mesh): from 8 s (bands at 44 k-points) to 25 s (bands at 123 k-points) on 16 vCPUs (AMD EPYC), summing to 65 s.", "r²SCAN+SOC single point with band energies, 2 runs (10 atoms, 4×4×4 k-mesh): 29 s (bands at 6 k-points) and 31 s (bands at 8 k-points) on 4 vCPUs (Intel Xeon).", "Gaussian-process model of a hybrid's correction to the bands, 3 runs: 2 to 3 s each on 4 vCPUs (AMD EPYC), summing to 7 s.", "HSE06+SOC single point with band energies, 2 runs (10 atoms, 3×3×3 k-mesh, light settings): 2.0 min (bands at 28 k-points) and 2.7 min (bands at 20 k-points) on 16 vCPUs.", "BoltzTraP2, band interpolation and Boltzmann transport (10 atoms, 16 bands, 336 irreducible k-points): 11 s on 4 vCPUs (AMD EPYC).", "BoltzTraP2, band interpolation and search for valleys (10 atoms, 16 bands, 336 irreducible k-points): 4 s on 4 vCPUs (AMD EPYC).", "Together these used 98 vCPU-minutes."]}}